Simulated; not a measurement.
{"formula": "ZnHfCl6", "space_group": "P-31c", "property": "band gap", "method": {"name": "HSE06, without phonons or spin–orbit coupling, but for the values that name the coupling", "program": "dft"}, "notes": ["HSE06's band edges were sought on its k-mesh, at points where the ground state's bands lie at or near their edges, and where its own levels pointed to a narrower gap. So a place that symmetry doesn't fix is usually taken from those bands, and is only rough.", "The change that spin–orbit coupling makes to the gap is from HSE06 made self-consistent with it.", "Coordinates of k are in the reciprocal axes of the conventional cell."], "values": {"band_gap_eV": 5.11, "gap_type": "indirect, but nearly direct", "valence_top_at": "near k = (0.66, −0.33, 0.14)", "conduction_bottom_at": "Γ", "least_direct_gap_eV": 5.14, "least_direct_gap_at": "Γ", "band_gap_with_spin_orbit_eV": 5.09, "gap_type_with_spin_orbit": "direct, or nearly so", "least_direct_gap_with_spin_orbit_eV": 5.09}, "structure": {"cell": {"a": 6.222, "c": 11.717}, "sites": [["Zn", "2a", 0, 0, 0.25], ["Hf", "2c", "1/3", "2/3", 0.25], ["Cl", "12i", 0.0202, 0.3338, 0.1301]], "relaxed_in": "r²SCAN+rVV10", "starting_structure": "a calculated one, made by putting other elements into a structure from the Materials Project or the Crystallography Open Database and relaxing it with the learned potential PET-OMat"}, "ground_state": {"method": "r²SCAN+rVV10", "program": "dft", "energy_above_hull_meV_per_atom": 0, "band_gap_eV": 4.15, "band_gap_with_spin_orbit_eV": 4.12, "magnetic_order": "none"}, "notes_on_the_results": {"on_the_method": {"known_error": "In our tests on ten ionic halides to which it gave 4 to 6 eV, HSE06 was 1.1 to 2.6 eV narrower than the measured band gap."}}, "run_times": {"this_property": ["HSE06 single point with band energies, 2 runs (16 atoms): 19 s (12 k-points, bands at 1 k-point) and 28 s (18 k-points, bands at 4 k-points) on 16 vCPUs.", "HSE06+SOC single point with band energies (16 atoms, 12 k-points, bands at 1 k-point): 70 s on 32 vCPUs (Intel Xeon).", "Together these used 50 vCPU-minutes."]}}